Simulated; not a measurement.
{"formula": "FeIn2AlO6", "space_group": "R3", "property": "relaxed structure and formation energy", "method": {"name": "r²SCAN+U (U = 2.5 eV on Fe)", "program": "dft", "known_error": "On oxides and halides with a U in our tests, it missed measured formation enthalpies by 0.03 eV per atom and volumes by 1% on average. Its competing phases and elements may have used any of our builds. Put on one zero, their energies agreed within 0.13 meV per atom in nine of ten, but about one magnetic run in fifty ended in another state."}, "notes": ["A learned potential took the relaxation's first steps, and DFT finished it. No distortion of lower symmetry was looked for, except any that an order of spins or orbitals brings, so the crystal may be unstable against one.", "The hull is built from a list of measured and predicted phases of these elements, in the same method. Most of those were relaxed by a learned potential and then loosely by DFT, which in a few left the potential's cell as it was.", "The energies of the metals with a U, and of O₂, F₂ and Cl₂, each have a shift that is fitted to measured formation enthalpies.", "A label such as In1 counts that element's sites, in the structure's order.", "Our list of phases has no other structure of this formula, so none was compared.", "Its gap is called direct or indirect in the zone of the magnetic cell, which is twice as large as the crystal's primitive cell and folds its bands.", "In our tests on oxides, the gap in r²SCAN with a U missed measured ones by 0.5 eV on average, and was about as often too wide as too narrow.", "r²SCAN+U can choose the wrong magnetic order, or give one to a crystal that really has none."], "structure": {"cell": {"a": 5.222, "c": 13.735}, "sites": [["Fe", "3a", 0, 0, 0], ["In", "3a", 0, 0, 0.2173], ["In", "3a", 0, 0, 0.7218], ["Al", "3a", 0, 0, 0.5046], ["O", "9b", 0.0031, 0.3854, 0.77], ["O", "9b", 0.0255, 0.6292, 0.2655]], "relaxed_in": "r²SCAN+U (U = 2.5 eV on Fe)", "before_relaxation": {"source": "a calculated one from the Alexandria database", "space_group": "R3", "cell": {"a": 5.278, "c": 13.892}, "sites": [["Fe", "3a", 0, 0, 0], ["In", "3a", 0, 0, 0.2167], ["In", "3a", 0, 0, 0.7205], ["Al", "3a", 0, 0, 0.5035], ["O", "9b", 0.0032, 0.3865, 0.7684], ["O", "9b", 0.0248, 0.6277, 0.264]]}}, "values": {"formation_energy_eV_per_atom": -2.185, "energy_above_hull_meV_per_atom": 60, "band_gap_eV": 2.8, "gap_is_direct": false, "least_direct_gap_eV": 2.83, "density_g_per_cm3": 6.27, "volume_Å3_per_atom": 10.81, "magnetic_order": "antiferromagnetic", "kind_of_order_is_decided_in_this_method": true, "net_moment_μB_per_formula_unit": 0.0, "dimensions_of_bonding": 3, "is_polar": true, "nearest_neighbours_Å": {"Al–O": 1.89, "Fe–O": 1.97, "In–O": 2.11}, "neighbours": {"Fe": "6 O (3 at 1.97 and 3 at 2.15 Å) [FeO₆ octahedron, angles 81 to 99°]", "In1": "6 O (3 at 2.11 and 3 at 2.25 Å) [InO₆ octahedron, angles 77 to 111°]", "In2": "6 O (3 at 2.11 and 3 at 2.27 Å) [InO₆ octahedron, angles 71 to 111°]", "Al": "6 O (3 at 1.89 and 3 at 1.99 Å) [AlO₆ octahedron, angles 82 to 98°]", "O1": "1 Al at 1.89 Å, 2 In at 2.11 and 2.25 Å and 1 Fe at 2.15 Å", "O2": "1 Fe at 1.97 Å, 1 Al at 1.99 Å and 2 In at 2.11 and 2.27 Å"}, "shortest_distances_of_other_pairs_Å": {"In–Al": 2.98, "Fe–In": 2.98, "Fe–Al": 3.75, "In–In": 3.75}, "lowest_mixture_of_other_formulas": [{"formula": "In2O3", "space_group": "Ia-3", "share_of_atoms": 0.5, "formation_energy_eV_per_atom": -1.94, "structure_is_from": "the Materials Project"}, {"formula": "Al2O3", "space_group": "R-3c", "share_of_atoms": 0.25, "formation_energy_eV_per_atom": -3.397, "structure_is_from": "the Materials Project"}, {"formula": "Fe2O3", "space_group": "R-3c", "share_of_atoms": 0.25, "formation_energy_eV_per_atom": -1.703, "structure_is_from": "the Materials Project"}], "energy_above_that_mixture_meV_per_atom": 60}, "notes_on_the_results": {"notes": ["Through its 6 O, Fe shares a face with 1 In, edges with 3 In, and corners with 3 In and 6 Al. Through its 6 O, In1 shares a face with 1 Fe, edges with 3 Al, and corners with 3 Fe and 6 In (In–O–In 119 to 121°). Through its 6 O, In2 shares a face with 1 Al, edges with 3 Fe, and corners with 6 In (In–O–In 119 to 121°) and 3 Al. Through its 6 O, Al shares a face with 1 In, edges with 3 In, and corners with 6 Fe and 3 In.", "The formation energy is relative to Fe's fitted energy, tetragonal In, fcc Al and O₂'s fitted energy.", "Occupations of the d shells' natural orbitals, out of 1 for each spin, with U = 2.5 eV on Fe: Fe, majority 1.00 × 3, 0.99 × 2 and minority 0.25 × 2, 0.09 × 2, 0.08."]}, "run_times": {"relaxation_and_ground_state": ["The learned potential PET-OMat, first guess at the structure, which DFT may not use (10 atoms): 8 s on 4 vCPUs (Intel Xeon).", "r²SCAN+U single point, 8 runs: from 6 s (10 atoms, 4×4×4 k-mesh, light settings) to 22 s (10 atoms, 7×7×7 k-mesh, spin-polarised) on 4 vCPUs (AMD EPYC), summing to 1.8 min.", "r²SCAN+U single point, 2 runs (spin-polarised): 12 s (10 atoms, 432 k-points) and 37 s (20 atoms, 216 k-points) on 16 vCPUs (AMD EPYC).", "r²SCAN+U relaxation (10 atoms, 98 k-points, spin-polarised, 5 steps): 6 s on 16 vCPUs (AMD EPYC).", "r²SCAN+U single point with band energies, 3 runs (20 atoms, 216 k-points, spin-polarised): from 33 s (bands at 15 k-points) to 66 s (bands at 155 k-points) on 16 vCPUs (AMD EPYC), summing to 2.2 min.", "Together these used 58 vCPU-minutes."]}}